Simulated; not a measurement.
{"formula": "Ag0.75Cu1.25CdGeS4", "space_group": "Pmn2_1", "property": "random alloy", "of": {"alloy": "(Ag1-xCux)2CdGeS4", "x": 0.625}, "method": {"name": "r²SCAN on a special quasirandom cell of 96 atoms, at 0 K and without the entropy of mixing; the gap is HSE06's without spin–orbit coupling, self-consistent on one k-point, plus what a dense mesh adds in the end members, and with degenerate band edges averaged", "program": "The DFT code, and icet 4.0 for the arrangement", "known_error": "In our tests on 80 compounds of Cu or Ag, HSE06 missed the measured gap by 0.35 eV on average, and was usually too narrow; in 15 alloys, mostly of tetrahedral semiconductors, its bowing was 0.2 eV off on average."}, "notes": ["The distances are means over each shared site's 4 nearest atoms.", "The formation energy is relative to fcc Cu, fcc Ag, hcp Cd, diamond Ge and orthorhombic S₈.", "Our list of phases has no other structure of this formula, so none was compared."], "structure": {"cell": {"a": 7.772, "b": 6.704, "c": 6.422}, "sites": [[{"Ag": 0.375, "Cu": 0.625}, "4b", 0.2475, 0.1735, 0], ["Cd", "2a", 0, 0.3469, 0.4919], ["Ge", "2a", 0, 0.6763, 0.9916], ["S", "2a", 0, 0.3569, 0.8892], ["S", "2a", 0, 0.696, 0.34], ["S", "4b", 0.2304, 0.8392, 0.8682]], "relaxed_in": "r²SCAN", "starting_structure": "one between the relaxed Ag2CdGeS4 and Cu2CdGeS4, both begun in the structure of Ag2CdGeS4, which is a calculated one from the Materials Project"}, "values": {"band_gap_eV": 1.62, "band_gap_with_spin_orbit_eV": 1.61, "gap_type": "direct", "valence_top_at": "Γ", "conduction_bottom_at": "Γ", "bowing_at_this_x_eV": 0.4, "end_members_gaps_in_this_structure_eV": {"Ag2CdGeS4": 1.76, "Cu2CdGeS4": 1.68}, "mixing_energy_meV_per_atom": 8.1, "interaction_parameter_eV_per_shared_site": 0.138, "formation_energy_eV_per_atom": -0.484, "density_g_per_cm3": 4.7, "volume_Å3_per_atom": 20.91, "volume_above_vegards_law_percent": -0.2, "mean_nearest_neighbour_distances_Å": {"Ag–S": 2.52, "Cu–S": 2.31}}, "ground_state": {"method": "r²SCAN", "program": "dft", "energy_above_hull_meV_per_atom": 8}, "notes_on_the_results": {"notes": ["The structure is the supercell's average, in Ag2CdGeS4's symmetry, and the atoms lie up to 0.24 Å from its sites. A learned potential took the relaxation's first steps, and DFT finished it."]}, "run_times": {"this_property": ["r²SCAN single point, 9 runs (16 atoms): from 41 s (120 k-points) to 2.1 min (36 k-points, spin-polarised) on 4 vCPUs, summing to 9.0 min.", "r²SCAN relaxation, 3 runs: from 24 s (16 atoms, 36 k-points, 6 steps) to 16 min (96 atoms, 2×2×2 k-mesh, 5 steps) on 16 vCPUs, summing to 18 min.", "r²SCAN relaxation, 2 runs (16 atoms): 67 s (36 k-points, 2 steps) and 3.6 min (3×3×3 k-mesh, 7 steps) on 4 vCPUs (Intel Xeon).", "r²SCAN single point with band energies, 3 runs: from 21 s (16 atoms, 36 k-points, bands at 66 k-points) to 74 s (96 atoms, 1 k-point, bands at 1 k-point) on 16 vCPUs, summing to 2.3 min.", "r²SCAN single point with band energies, 4 runs (16 atoms): from 19 s (36 k-points, bands at 4 k-points) to 55 s (72 k-points, bands at 4 k-points) on 4 vCPUs, summing to 1.9 min.", "The learned potential PET-MAD, first guess at the structure, which DFT may not use (16 atoms): 17 s on 4 vCPUs (AMD EPYC).", "The learned potential PET-MAD, relaxations of the shaken end members, with the choice of their supercell (96 atoms): 74 s on 4 vCPUs (AMD EPYC).", "HSE06 single point with band energies, 4 runs (16 atoms, bands at 1 k-point): from 2.8 min (6 k-points) to 3.1 min (54 k-points) on 16 vCPUs (Intel Xeon), summing to 12 min.", "icet and the learned potential PET-MAD, search for a special quasirandom structure, and its relaxation to start DFT from (96 atoms): 52 s on 4 vCPUs (AMD EPYC).", "r²SCAN+SOC single point with band energies, 2 runs (16 atoms, 6 k-points, bands at 1 k-point): 2.6 min each on 4 vCPUs (Intel Xeon).", "HSE06 single point with unfolded bands (96 atoms, 1 k-point, bands at 1 k-point): 19 min on 32 vCPUs (AMD EPYC).", "Together these used 20 vCPU-hours.", "Its runs, timed or not, include those on its pure end members."]}}